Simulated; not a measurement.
{"formula": "Li8Pb3", "space_group": "R-3m", "property": "plasma frequency and Fermi velocity", "method": {"name": "r²SCAN", "program": "The DFT code and BoltzTraP2 26.3.1", "known_error": "In our tests on 28 metals, its plasma frequencies missed the measured ones by 13% in the median and were mostly too high, most of all in the magnets Fe and FeSn, at 1.7 and 2.6 times the measured."}, "notes": ["BoltzTraP2 interpolated the bands from 112 irreducible k-points. The sums over the Fermi surface are at 300 K, without spin–orbit coupling. The plasma frequency is Drude's, unscreened. All electrons are taken to have one mean free path λ, which isn't calculated. Correlations that make electrons heavier are left out."], "values": {"plasma_frequency_eV": 3.97, "rms_fermi_velocity_1e5_m_per_s": 7.71, "resistivity_times_mean_free_path_1e-16_ohm_m2": 25.0, "lowest_plasma_frequency_eV": 2.7, "highest_plasma_frequency_eV": 4.47, "resistivity_times_mean_free_path_along_best_axis_1e-16_ohm_m2": 20.0, "resistivity_times_mean_free_path_along_worst_axis_1e-16_ohm_m2": 49.9}, "structure": {"cell": {"a": 4.742, "c": 32.027}, "sites": [["Li", "6c", 0, 0, 0.0883], ["Li", "6c", 0, 0, 0.1787], ["Li", "6c", 0, 0, 0.273], ["Li", "6c", 0, 0, 0.362], ["Pb", "3a", 0, 0, 0], ["Pb", "6c", 0, 0, 0.4528]], "relaxed_in": "r²SCAN", "starting_structure": "a measured one from the Crystallography Open Database"}, "ground_state": {"method": "r²SCAN", "program": "dft", "energy_above_hull_meV_per_atom": 0, "magnetic_order": "none"}, "notes_on_the_results": {"notes": ["The plasma frequency is 4.47 eV in the ab plane and 2.70 along c, with a root mean square of 3.97.", "The resistivity times λ is 20.0 × 10⁻¹⁶ Ω m² in the ab plane and 49.9 along c, with a harmonic mean of 25.0."]}, "run_times": {"this_property": ["r²SCAN single point with band energies (11 atoms, 338 k-points, bands at 49 k-points): 13 s on 4 vCPUs (Intel Xeon).", "r²SCAN single point with band energies, 2 runs (11 atoms, 338 k-points): 9 s (bands at 112 k-points) and 9 s (bands at 320 k-points) on 16 vCPUs (AMD EPYC).", "BoltzTraP2, band interpolation and Boltzmann transport, 2 runs (11 atoms): 6 s (6 bands, 49 irreducible k-points) and 7 s (7 bands, 112 irreducible k-points) on 4 vCPUs (AMD EPYC).", "Together these used 6.5 vCPU-minutes."]}}